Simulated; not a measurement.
{"formula": "V2CrNiIr2Al2", "space_group": "P-4m2", "property": "magnetocrystalline anisotropy and orbital moments", "method": {"name": "r²SCAN with spin–orbit coupling, in the projected form, by second variation, summed by tetrahedra, without the spins' canting", "program": "dft", "known_error": "On 20 ferromagnetic metals in our tests, given their measured structures and orders, it had the measured easy direction for 16 and the anisotropy constant within a factor of two for 10, but another order can reverse its sign. r²SCAN has no unique form for spins that can tilt. On 60 random magnets with small cells, in the DFT code but with smearing, older PAW data and coarser k-meshes, the spin–orbit part in its multicollinear form, which we trust less, differed from the projected form's by a median of 21%, and had the other sign for 6."}, "notes": ["In the calculated order, spins are opposed in all of the Cr–V pairs at 2.53 Å and in none of the Ni–V pairs at 2.62 Å. The real crystal's pattern can be another.", "The anisotropy is for 0 K, and includes the dipolar energy. We haven't tested the orbital moments against measurements.", "An element's sites are numbered as they come in the structure.", "The remaining notes are on the crystal's structure and ground state.", "r²SCAN puts the magnetic metals Cr, Fe and Co too low in energy beside many of their compounds, so one that has been made can seem unstable, most of all where that element is among its competing phases.", "r²SCAN can give a metal moments that are too large, or that the real one lacks, and can choose the wrong order."], "caution": "Some of these results are doubtful; see the notes after them.", "structure": {"cell": {"a": 4.167, "c": 6.041}, "sites": [["V", "2g", 0, 0.5, 0.2381], ["Cr", "1a", 0, 0, 0], ["Ni", "1c", 0.5, 0.5, 0.5], ["Ir", "1b", 0.5, 0.5, 0], ["Ir", "1d", 0, 0, 0.5], ["Al", "2g", 0, 0.5, 0.7391]], "relaxed_in": "r²SCAN", "starting_structure": "a calculated one from the Open Quantum Materials Database"}, "values": {"anisotropy_constant_MJ_per_m3": -0.2, "anisotropy_energy_meV_per_magnetic_atom": -0.032, "easy_plane_at_right_angles_to": "c", "direction_is_clear_of_the_k_point_error": false, "spin_magnetisation_T": 0.11, "orbital_moments_μB": {"spins along c": {"V": 0.002, "Cr": 0.032, "Ni": 0.021, "Ir1": 0.031, "Ir2": -0.01}, "spins along [110]": {"V": 0.01, "Cr": 0.01, "Ni": 0.017, "Ir1": 0.04, "Ir2": -0.02}}}, "ground_state": {"method": "r²SCAN", "program": "dft", "energy_above_hull_meV_per_atom": 54, "magnetic_order": "ferrimagnetic"}, "notes_on_the_results": {"notes": ["Spin–orbit coupling is added to the collinear state by second variation. In r²SCAN the spin moments within atomic spheres are V 0.98, Cr −1.61, Ni 0.62, Ir1 −0.11, Ir2 0.10 μB. The magnetic atoms are taken to be those of V, Cr and Ni.", "The spins come out lying in the plane at right angles to c. Along c they cost 0.0321 meV per magnetic atom more, so K = −0.196 MJ/m³, to within about 0.112 from the k-points and how they are summed. K is too near its error, so which direction is easier isn't settled.", "In meV per magnetic atom, the energy along [110] less that along c is made of −0.0051 from spin–orbit coupling in second variation with smearing, −0.0242 from removing the smearing and −0.0029 from the dipolar fields between the atoms (without a sample's shape). Half the change in each element's spin–orbit energy is V +0.0172, Cr +0.0005, Ni −0.0262, Ir +0.0100, Al +0.0005. That splits what two elements cause together equally between them, and would add up to the first part if second order were exact. Here the shares add up to +0.0020, which is far from it, so they are at best a rough guide to which element causes the anisotropy.", "Orbital moments are means over a site's atoms, projected on orthogonalised (Löwdin) atomic orbitals, in second variation, and positive where parallel to the atom's spin.", "The anisotropy field 2|K|/M would be 4.4 T, but no field, magnetic hardness or energy product is given as a value, since K's sign isn't settled.", "The elements' parts nearly cancel, so second variation may be far off a self-consistent result.", "The dipolar part is summed over the spin density of the run without spin–orbit coupling. It leaves out each atom's field on itself, taking an atom to be all the points that lie nearest to it.", "In its projected form, r²SCAN sees the spin density only along the direction that is being tested, so a tilt of the spins away from that direction has no exchange field. Symmetry lets the spins cant when they lie along some of these directions. The projected form leaves out the energy of that canting, which can exceed the whole anisotropy, and reverse its sign.", "By the DFT code's own check, second variation's spin–orbit part may be off even in sign, through terms of higher order in the coupling or too coarse a k-mesh.", "The finest k-mesh has 11,664 points. The directions' energies are summed on it by tetrahedra, which have no smearing but converge more slowly with the k-mesh. The density, the spin and orbital moments and the elements' shares have a Gaussian smearing of 0.1 eV. The PAW data and the cutoff, of 627 eV, are the defaults of the DFT code."]}, "run_times": {"this_property": ["r²SCAN single point (8 atoms, 432 k-points, spin-polarised): 55 s on 4 vCPUs (Intel Xeon).", "NumPy and SciPy, dipolar sum over the spin density: 6 s on 4 vCPUs (Intel Xeon).", "r²SCAN single point with force-theorem magnetic anisotropy, continued from the converged state, 2 runs (8 atoms, 432 k-points, spin-polarised): 6.8 min (3,456-point k-mesh for the non-self-consistent bands) and 15 min (11,664-point k-mesh for the non-self-consistent bands) on 4 vCPUs (Intel Xeon).", "Together these used 92 vCPU-minutes."]}}